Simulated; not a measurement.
{"formula": "TlCaTmBr6", "space_group": "P-31c", "property": "relaxed structure and formation energy", "method": {"name": "r²SCAN+rVV10", "program": "our DFT code"}, "notes": ["A learned potential took the relaxation's first steps, and DFT finished it. No distortion of lower symmetry was looked for, except any that an order of spins or orbitals brings, so the crystal may be unstable against one.", "The values with spin–orbit coupling rest on a further run, with no atom moved. All the others leave it out. In our tests on six compounds, our DFT code and VASP differed by 0.01 eV per atom on average in the coupling's effect on the formation energy.", "The hull is built from a list of measured and predicted phases of these elements, in the same method. Most of those were relaxed by a learned potential and then loosely by DFT, which in a few left the potential's cell as it was.", "Our list of phases has no other structure of this formula, so none was compared.", "Tm is calculated as trivalent, with its 4f electrons held in the core, so their moment and levels are left out. Its PAW file is pslibrary's, regenerated with an added f projector that was set by agreement with VASP.", "Holding 4f in the core leaves false steps in formation energy from one lanthanide to the next. The energy above the hull mostly cancels these steps. A frozen 4f shell overstates the lanthanides' contraction. In our r²SCAN tests against measured cells, insulators' volumes were typically 2% too large with Pr or Nd and 1 to 2% too small with Dy to Tm, against 0.5% too large with Y, La or Lu. Tm's empty 4f level may really lie below the conduction band, and narrow the gap.", "The gap in r²SCAN+rVV10 is usually too narrow, unless a real 4f level lies inside it.", "With spin–orbit coupling a gap in r²SCAN+rVV10 is usually too narrow, so it needn't be nearer the real one than the gap without.", "Its values with spin–orbit coupling are our DFT code's without it, plus the changes that VASP finds in r²SCAN, since our DFT code can't add it with our PAW files that hold 4f electrons in the core."], "structure": {"cell": {"a": 7.318, "c": 13.657}, "sites": [["Tl", "2b", 0, 0, 0], ["Ca", "2c", "1/3", "2/3", 0.25], ["Tm", "2d", "2/3", "1/3", 0.25], ["Br", "12i", 0.0131, 0.3786, 0.6321]], "relaxed_in": "r²SCAN+rVV10", "before_relaxation": {"source": "a calculated one from the Alexandria database", "space_group": "P-31c", "cell": {"a": 7.408, "c": 14.415}, "sites": [["Tl", "2b", 0, 0, 0], ["Ca", "2c", "1/3", "2/3", 0.25], ["Tm", "2d", "2/3", "1/3", 0.25], ["Br", "12i", 0.0138, 0.3763, 0.6383]]}}, "values": {"formation_energy_eV_per_atom": -1.917, "energy_above_hull_meV_per_atom": 19, "band_gap_eV": 4.11, "gap_is_direct": false, "least_direct_gap_eV": 4.33, "density_g_per_cm3": 4.68, "volume_Å3_per_atom": 35.18, "magnetic_order_without_4f_moments": "none", "formation_energy_with_spin_orbit_eV_per_atom": -1.896, "band_gap_with_spin_orbit_eV": 3.84, "least_direct_gap_with_spin_orbit_eV": 3.92, "dimensions_of_bonding": 3, "is_polar": false, "nearest_neighbours_Å": {"Tm–Br": 2.75, "Ca–Br": 2.88, "Tl–Br": 3.27}, "neighbours": {"Tl": "6 Br at 3.27 Å [TlBr₆ octahedron]", "Ca": "6 Br at 2.88 Å [CaBr₆ octahedron, angles 81 to 97°]", "Tm": "6 Br at 2.75 Å [TmBr₆ octahedron, angles 85 to 97°]", "Br": "1 Tm at 2.75 Å, 1 Ca at 2.88 Å and 1 Tl at 3.27 Å"}, "lowest_mixture_of_other_formulas": [{"formula": "TlCaBr3", "space_group": "Cmcm", "share_of_atoms": 0.556, "formation_energy_eV_per_atom": -1.785, "structure_is_from": "the Materials Project"}, {"formula": "TmBr3", "space_group": "C2/m", "share_of_atoms": 0.444, "formation_energy_eV_per_atom": -2.126, "structure_is_by_analogy": true}], "energy_above_that_mixture_meV_per_atom": 19}, "notes_on_the_results": {"notes": ["Through its 6 Br, Tl shares corners with 6 Ca and 6 Tm. Through its 6 Br, Ca shares edges with 3 Tm, and corners with 6 Tl. Through its 6 Br, Tm shares edges with 3 Ca, and corners with 6 Tl.", "The formation energy is relative to hcp Tl, fcc Ca, hcp Tm (taken without spin, though weak 5d moments would lower that metal by about 25 meV per atom in r²SCAN with 4f frozen) and solid Br₂.", "No moments survive from a start with parallel spins.", "The band gap is indirect, from Γ to M. The least direct gap lies at Γ.", "In VASP's r²SCAN, the gap with spin–orbit coupling is 3.89 eV, against 4.16 eV without it. Its band edges weren't searched for again with spin–orbit coupling, so its gap with that may be too wide."], "on_the_method": {"known_error": "On compounds with a large volume per atom in our tests, it missed measured formation enthalpies by 0.06 eV per atom and volumes by 1.7% on average. Its competing phases and elements may have used any of our builds. Put on one zero, their energies agreed within 0.13 meV per atom in nine of ten, but about one magnetic run in fifty ended in another state."}}, "run_times": {"relaxation_and_ground_state": ["The learned potential PET-OMat, first guess at the structure, which DFT may not use (18 atoms): 10 s on 4 vCPUs (AMD EPYC).", "Our DFT code, r²SCAN+rVV10 single point (18 atoms, 18 k-points, spin-polarised): 33 s on 4 vCPUs (Intel Xeon).", "Our DFT code, r²SCAN+rVV10 relaxation, 2 runs (18 atoms): 14 s (75 k-points, 2 steps) and 15 s (18 k-points, 7 steps) on 16 vCPUs (Intel Xeon).", "Our DFT code, r²SCAN+rVV10 single point with band energies, 2 runs (18 atoms, 32 k-points): 9 s (bands at 9 k-points) and 26 s (bands at 29 k-points) on 16 vCPUs (Intel Xeon)."]}}